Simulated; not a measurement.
{"formula": "Mn5Ir", "space_group": "C2/m", "property": "Bader charges", "method": {"name": "r²SCAN, with Bader's analysis of the density", "program": "our DFT code", "known_error": "In our tests on over 100 crystals, our DFT code's and VASP's mean charges of an element differed by 0.01 e in the median, and by about 0.3 e at most, in perchlorates, where our DFT code's match a calculation with all the electrons."}, "notes": ["Sites are numbered by element in the order of the structure's list, and are given only where an element's atoms differ by 0.05 e or more.", "A Bader charge is not an oxidation state: in a salt it's usually smaller, and in an alloy it also counts how the atoms share the space.", "Our own script averages the atoms' charges, and gives any maximum of the density on a bond between two like atoms of a non-metal or metalloid to those atoms.", "Electrons between the atoms, as in an electride, count as an atom's unless the density has a maximum there.", "The values leave out spin–orbit coupling.", "The remaining notes are on the crystal's structure and ground state.", "r²SCAN can give a metal moments that are too large, or that the real one lacks, and can choose the wrong order.", "r²SCAN's large moments on Mn made several metals' volumes over 5% too large in our tests."], "caution": "The crystal's structure or ground state is in some doubt; see the notes after the results.", "values": {"mean_charges_e": {"Mn": 0.32, "Ir": -1.62}, "charges_of_unlike_sites_e": {"Mn1": 0.27, "Mn2": 0.39, "Mn3": 0.29}, "mean_basin_volumes_Å3": {"Mn": 12.7, "Ir": 21.4}}, "structure": {"cell": {"a": 8.728, "b": 3.714, "c": 5.528, "beta": 108.11}, "sites": [["Mn", "2a", 0, 0, 0], ["Mn", "4i", 0.3271, 0, 0.6621], ["Mn", "4i", 0.3407, 0, 0.1727], ["Ir", "2c", 0, 0, 0.5]], "relaxed_in": "r²SCAN", "starting_structure": "a calculated one from the Alexandria database"}, "ground_state": {"method": "r²SCAN", "program": "our DFT code", "energy_above_hull_meV_per_atom": 15, "magnetic_order": "antiferromagnetic"}, "notes_on_the_results": {"notes": ["The remaining notes are on the crystal's structure and ground state.", "The crystal's relaxation moved far from the starting structure.", "The crystal's relaxation began in space group Cm with 6 atoms in the primitive cell, and ended within 0.03 Å of the higher symmetry of space group C2/m.", "A non-collinear magnetic order, of which none was calculated, is likely to be lower."]}, "run_times": {"this_property": ["Our DFT code, r²SCAN single point with Bader charges (12 atoms, 648 k-points, spin-polarised): 41 s on 16 vCPUs (AMD EPYC)."]}}